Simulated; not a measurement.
{"formula": "Sc3As2P", "space_group": "P-3m1", "property": "electric field gradients and quadrupole couplings", "method": {"name": "r²SCAN", "program": "dft", "known_error": "In our tests on 74 crystals, 83 quadrupole couplings of various elements lay typically 10% from the measured ones, and within 25% four times in five, though small ones can be far off."}, "caution": "Some of these results are doubtful; see the notes after them.", "structure": {"cell": {"a": 3.833, "c": 9.395}, "sites": [["Sc", "1a", 0, 0, 0], ["Sc", "2d", "1/3", "2/3", 0.3397], ["As", "2d", "1/3", "2/3", 0.8308], ["P", "1b", 0, 0, 0.5]], "relaxed_in": "r²SCAN", "starting_structure": "a calculated one from the Open Quantum Materials Database"}, "values": {"sites": null}, "ground_state": {"method": "r²SCAN", "program": "dft", "energy_above_hull_meV_per_atom": 3, "magnetic_order": "none"}, "notes_on_the_results": {"notes": ["The gradients are for atoms at rest. Vzz is the tensor's principal value of largest size, in 10²¹ V/m², and η its asymmetry. C_Q is the size of eQVzz/h, for ⁷⁵As, which has spin 3/2 and Q = +311 mb (Stone, IAEA, INDC(NDS)-0833, 2021). A site's number counts its element's sites in the structure's order. None is given as a value, since a gradient at As didn't settle.", "The gradient at As didn't settle, since its Vzz of about +0.09 changes by 0.06 on a coarser mesh of k-points.", "Vzz at other sites: Sc1 −0.02, Sc2 +0.02, P −0.15.", "At another element's site that isn't called unsure, a coarser mesh of k-points may change the gradient by up to a quarter, or by 0.04 × 10²¹ V/m² where it is small."]}, "run_times": {"this_property": ["r²SCAN single point with electric field gradients (6 atoms, 3,087 k-points): 8 s on 16 vCPUs (AMD EPYC).", "r²SCAN single point with electric field gradients (6 atoms, 2,023 k-points): 19 s on 4 vCPUs (AMD EPYC).", "Together these used 3.4 vCPU-minutes."]}}